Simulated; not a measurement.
{"formula": "Nb4SnC2Te", "space_group": "P-6m2", "property": "Bader charges", "method": {"name": "r²SCAN, with Bader's analysis of the density", "program": "our DFT code", "known_error": "In our tests on over 100 crystals, our DFT code's and VASP's mean charges of an element differed by 0.01 e in the median, and by about 0.3 e at most, in perchlorates, where our DFT code's match a calculation with all the electrons."}, "notes": ["Sites are numbered by element in the order of the structure's list, and are given only where an element's atoms differ by 0.05 e or more.", "A Bader charge is not an oxidation state: in a salt it's usually smaller, and in an alloy it also counts how the atoms share the space.", "Our own script averages the atoms' charges, and gives any maximum of the density on a bond between two like atoms of a non-metal or metalloid to those atoms.", "Electrons between the atoms, as in an electride, count as an atom's unless the density has a maximum there.", "The values leave out spin–orbit coupling."], "structure": {"cell": {"a": 3.383, "c": 13.088}, "sites": [["Nb", "2g", 0, 0, 0.3346], ["Nb", "2h", "1/3", "2/3", 0.1726], ["Sn", "1a", 0, 0, 0], ["C", "2i", "2/3", "1/3", 0.2543], ["Te", "1d", "1/3", "2/3", 0.5]], "relaxed_in": "r²SCAN", "starting_structure": "a calculated one from the Open Quantum Materials Database"}, "values": {"mean_charges_e": {"Nb": 1.33, "Sn": -0.69, "C": -1.88, "Te": -0.87}, "charges_of_unlike_sites_e": {"Nb1": 1.38, "Nb2": 1.28}, "mean_basin_volumes_Å3": {"Nb": 13.6, "Sn": 25.5, "C": 12.1, "Te": 25.5}}, "ground_state": {"method": "r²SCAN", "program": "our DFT code", "energy_above_hull_meV_per_atom": 100, "magnetic_order": "none"}, "run_times": {"this_property": ["Our DFT code, r²SCAN single point with Bader charges (8 atoms, 900 k-points): 31 s on 4 vCPUs (AMD EPYC)."]}}